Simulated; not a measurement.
{"material": "amorphous HfO₂ on Si₃Ge", "family": "amorphous insulators on silicon, germanium and other cubic channels", "design": {"channel": "Si3Ge", "host": "Hf", "guest": null, "share": 0.5, "nitrogen": 0}, "what": "one periodic stack of amorphous HfO₂ and Si₃Ge(001), with two interfaces", "formula": "Hf38Ge24O92Si64", "method": "A stack is periodic, with two abrupt interfaces on Si₃Ge(001), and has no native oxide, interlayer, hydrogen or fixed charge. The insulator has just enough extra anions to take the electrons of the faces' cut bonds. The channel is an unstrained, ordered cell of eight atoms, and not a random alloy. The insulator was melted and quenched between the faces by the learned potential PET-MAD, with every mass set to 25 u, under restraints that keep the channel whole, its back bonds free of anions, the anions apart and the film unpolarised. Then r²SCAN relaxed it for up to about eight steps at one k-point, with the channel's inner planes held, and lined up the two sides by the potentials at their atoms. The insulator's edges are medians over 6 cells of the glass alone, which PET-MAD quenched and r²SCAN relaxed. They are from PBE0 with 1/ε∞ of exact exchange, in one snapshot of PET-MAD's zero-point and 300 K vibrations. The channel's edges are HSE06's at r²SCAN's lattice, with the valence edge raised as spin–orbit coupling raises r²SCAN's. The code is our DFT code, but for the channel's lattice and spin–orbit shift and the glass's ε∞, which are VASP's.", "check_against_measurements": {"summary": "This method failed its check, against internal photoemission from one group on 12 channels and photoemission from seven groups on silicon. Between channels, a change in the insulator's conduction edge over the channel's valence edge was 0.68 eV off (root mean square), where 0.5 was allowed and predicting no change gives 0.70. A change of insulator was 0.69 eV off for electrons, against 0.64, and 0.87 for holes, against 0.92. Without silica, both were about twice as far off as predicting no change. Against internal photoemission, the conduction edges of insulators other than silica lay 0.5 eV too low on silicon, on average, and 0.5 eV too high on germanium. Barriers for holes were 0.7 eV too high on average, and Al₂O₃'s and HfO₂'s on silicon 0.9 to 2.3 eV too high. Nine of the alloy channels weren't compared, SiGe among them. The channel's gap, which the barrier for electrons subtracts, is unchecked, as are the density, the permittivity and the bonds.", "properties": {}}, "caveats": ["The potential feels no long-range field, and it sets where the ions near the interface end up, and so the interface's dipole. Melting eight pairs again in r²SCAN moved their mean barriers by up to 0.7 eV, and the standard errors leave that out.", "A stack has a gap if r²SCAN gives it over 0.3 eV at its one k-point. The others are averaged in, and the mean is unsound if they are the majority.", "By our own rule, a cell is partly crystallised if its cations' strongest Bragg peak is over half a perfect crystal's. Glassy ones have 0.15 to 0.4 of it, and some lie between.", "The hybrid's gaps of these glasses can miss those of real films by about 2 eV either way. Silica's is 9.9 eV against a measured 8.9 (Afanas'ev and Stesmans, 2000)."], "against_photoemission": "This very pair wasn't compared. In the check's HfO₂ on Si, the insulator's conduction edge over the channel's valence edge is 0.65 eV below the median of 3 series of measurements (whose values span 0.1 eV), and the barrier for holes is 1.12 eV above the median of 6 series of measurements (whose values span 0.6 eV). This design may miss by another amount.", "this_stack": {"electron_barrier_ev": 2.046, "hole_barrier_ev": 3.269, "r2scan_gap_at_one_k_point_ev": 1.102}, "mean_of_all_stacks": {"electron_barrier_ev": 1.704, "hole_barrier_ev": 3.613, "percent_with_a_gap": 100.0}, "partly_crystallised": false, "strongest_bragg_peak_of_the_cations": 0.365, "mean_atom_of_the_channel_faces": {"bonds_to_insulator_anions": 2.0, "bonds_to_insulator_cations": 0.0, "bonds_along_the_face": 0.0, "share_with_under_four_bonds": 0.0}, "largest_force_left_ev_angstrom": 0.665, "quench_ps": 14.1, "structure_from_learned_potential": {"lattice_angstrom": [[10.99, 0.0, 0.0], [0.0, 10.99, 0.0], [0.0, 0.0, 30.095]], "sites_fractional": [["Si", 0.983, 0.9788, 0.4527], ["Si", 0.2806, 0.2784, 0.4549], ["Si", 0.0249, 0.5149, 0.4632], ["Si", 0.2374, 0.713, 0.4565], ["Si", 0.5254, 0.0354, 0.4592], ["Si", 0.7385, 0.2345, 0.4581], ["Si", 0.4779, 0.4904, 0.4583], ["Si", 0.7832, 0.7668, 0.4684], ["Ge", 0.1264, 0.3773, 0.4128], ["Si", 0.3851, 0.133, 0.411], ["Ge", 0.1304, 0.866, 0.413], ["Si", 0.3758, 0.6196, 0.4083], ["Ge", 0.626, 0.3784, 0.415], ["Si", 0.8764, 0.1264, 0.411], ["Ge", 0.627, 0.8694, 0.42], ["Si", 0.8818, 0.6272, 0.4179], ["Si", 0.0009, 0.2509, 0.3663], ["Ge", 0.2547, 0.0024, 0.3671], ["Si", 0.9995, 0.7465, 0.3666], ["Ge", 0.2484, 0.4989, 0.3632], ["Si", 0.5046, 0.2556, 0.3649], ["Ge", 0.7474, 0.9965, 0.3669], ["Si", 0.5026, 0.7527, 0.3677], ["Ge", 0.7544, 0.5045, 0.3686], ["Si", 0.1236, 0.1264, 0.3195], ["Si", 0.3764, 0.3736, 0.3195], ["Si", 0.1236, 0.6264, 0.3195], ["Si", 0.3764, 0.8736, 0.3195], ["Si", 0.6236, 0.1264, 0.3195], ["Si", 0.8764, 0.3736, 0.3195], ["Si", 0.6236, 0.6264, 0.3195], ["Si", 0.8764, 0.8736, 0.3195], ["Si", 0.9986, 0.0014, 0.2749], ["Si", 0.2514, 0.2486, 0.2749], ["Si", 0.9986, 0.5014, 0.2749], ["Si", 0.2514, 0.7486, 0.2749], ["Si", 0.4986, 0.0014, 0.2749], ["Si", 0.7514, 0.2486, 0.2749], ["Si", 0.4986, 0.5014, 0.2749], ["Si", 0.7514, 0.7486, 0.2749], ["Ge", 0.1236, 0.3736, 0.2292], ["Si", 0.3764, 0.1264, 0.2292], ["Ge", 0.1236, 0.8736, 0.2292], ["Si", 0.3764, 0.6264, 0.2292], ["Ge", 0.6236, 0.3736, 0.2292], ["Si", 0.8764, 0.1264, 0.2292], ["Ge", 0.6236, 0.8736, 0.2292], ["Si", 0.8764, 0.6264, 0.2292], ["Si", 0.9986, 0.2486, 0.1826], ["Ge", 0.2514, 0.0014, 0.1826], ["Si", 0.9986, 0.7486, 0.1826], ["Ge", 0.2514, 0.5014, 0.1826], ["Si", 0.4986, 0.2486, 0.1826], ["Ge", 0.7514, 0.0014, 0.1826], ["Si", 0.4986, 0.7486, 0.1826], ["Ge", 0.7514, 0.5014, 0.1826], ["Si", 0.1236, 0.1264, 0.1369], ["Si", 0.3764, 0.3736, 0.1369], ["Si", 0.1236, 0.6264, 0.1369], ["Si", 0.3764, 0.8736, 0.1369], ["Si", 0.6236, 0.1264, 0.1369], ["Si", 0.8764, 0.3736, 0.1369], ["Si", 0.6236, 0.6264, 0.1369], ["Si", 0.8764, 0.8736, 0.1369], ["Si", 0.0013, 0.9968, 0.0905], ["Si", 0.2453, 0.2536, 0.0951], ["Si", 0.0004, 0.5013, 0.0909], ["Si", 0.2525, 0.7433, 0.0873], ["Si", 0.5006, 0.9968, 0.092], ["Si", 0.7563, 0.2451, 0.092], ["Si", 0.496, 0.5052, 0.09], ["Si", 0.7459, 0.7522, 0.0919], ["Ge", 0.1198, 0.3658, 0.0454], ["Si", 0.3708, 0.1283, 0.0542], ["Ge", 0.1155, 0.8605, 0.0415], ["Si", 0.3736, 0.62, 0.0361], ["Ge", 0.6261, 0.3695, 0.0496], ["Si", 0.8837, 0.1277, 0.0444], ["Ge", 0.6101, 0.862, 0.042], ["Si", 0.8752, 0.6317, 0.0483], ["Si", 0.028, 0.2227, 0.9951], ["Ge", 0.2388, 0.0159, 0.0065], ["Si", 0.9623, 0.7604, 0.9941], ["Ge", 0.2641, 0.456, 0.9925], ["Si", 0.4808, 0.2593, 0.0095], ["Ge", 0.7621, 0.9843, 0.003], ["Si", 0.5253, 0.7109, 0.9876], ["Ge", 0.7457, 0.5072, 0.0037], ["O", 0.851, 0.4723, 0.6875], ["O", 0.0893, 0.5632, 0.5982], ["O", 0.1561, 0.0434, 0.6708], ["O", 0.9442, 0.6744, 0.8439], ["O", 0.1542, 0.3016, 0.6663], ["O", 0.8452, 0.4341, 0.6012], ["Hf", 0.8678, 0.8477, 0.6786], ["O", 0.5988, 0.1086, 0.5912], ["O", 0.5187, 0.758, 0.6968], ["O", 0.5508, 0.1757, 0.9741], ["Hf", 0.9527, 0.5707, 0.644], ["O", 0.2912, 0.956, 0.7356], ["O", 0.8061, 0.9242, 0.5635], ["O", 0.5105, 0.5684, 0.5024], ["O", 0.6655, 0.807, 0.8221], ["O", 0.3949, 0.0566, 0.8142], ["O", 0.3049, 0.7381, 0.5041], ["O", 0.2206, 0.8787, 0.8666], ["O", 0.9886, 0.7094, 0.6861], ["Hf", 0.5764, 0.2278, 0.7554], ["O", 0.9664, 0.4301, 0.7657], ["O", 0.6323, 0.6125, 0.9842], ["O", 0.2208, 0.2285, 0.5], ["O", 0.7667, 0.8271, 0.7341], ["Hf", 0.5882, 0.1341, 0.913], ["O", 0.5032, 0.7474, 0.9344], ["O", 0.729, 0.0264, 0.9468], ["Hf", 0.3619, 0.8612, 0.9124], ["O", 0.0276, 0.5181, 0.8871], ["Hf", 0.7378, 0.3622, 0.6538], ["O", 0.5775, 0.4224, 0.6426], ["Hf", 0.4486, 0.9378, 0.7035], ["O", 0.8366, 0.7033, 0.6253], ["O", 0.1288, 0.1191, 0.9836], ["Hf", 0.3088, 0.2271, 0.8259], ["O", 0.2062, 0.4968, 0.7635], ["O", 0.1064, 0.5126, 0.6838], ["O", 0.7866, 0.6311, 0.7779], ["O", 0.5029, 0.8835, 0.7685], ["O", 0.951, 0.3241, 0.8489], ["Hf", 0.4469, 0.6705, 0.5523], ["O", 0.7103, 0.0365, 0.8668], ["O", 0.9143, 0.9189, 0.8311], ["O", 0.7057, 0.8962, 0.6396], ["O", 0.2993, 0.7146, 0.7682], ["O", 0.8878, 0.8763, 0.4748], ["Hf", 0.4757, 0.9916, 0.5722], ["O", 0.8273, 0.2049, 0.6462], ["Hf", 0.901, 0.7885, 0.7854], ["Hf", 0.0249, 0.1671, 0.6462], ["Hf", 0.6169, 0.7237, 0.7556], ["O", 0.0448, 0.033, 0.4979], ["O", 0.5179, 0.1031, 0.7142], ["Hf", 0.2184, 0.2001, 0.5637], ["O", 0.6925, 0.5343, 0.8696], ["O", 0.2186, 0.3943, 0.8399], ["Hf", 0.5687, 0.9702, 0.8265], ["O", 0.9828, 0.9138, 0.7341], ["Hf", 0.7605, 0.0578, 0.6108], ["O", 0.452, 0.5259, 0.8669], ["Hf", 0.5187, 0.5839, 0.6647], ["Hf", 0.569, 0.3885, 0.8515], ["Hf", 0.1767, 0.6821, 0.5558], ["Hf", 0.7807, 0.4655, 0.7529], ["O", 0.6609, 0.1178, 0.7957], ["O", 0.3945, 0.3582, 0.9859], ["O", 0.4972, 0.9902, 0.8916], ["Hf", 0.0541, 0.534, 0.8162], ["O", 0.9959, 0.284, 0.9484], ["Hf", 0.8138, 0.207, 0.8454], ["O", 0.3781, 0.384, 0.4703], ["Hf", 0.7132, 0.7713, 0.5817], ["Hf", 0.1117, 0.3485, 0.7301], ["Hf", 0.166, 0.6667, 0.7174], ["O", 0.5492, 0.8299, 0.5558], ["Hf", 0.9793, 0.9786, 0.5549], ["O", 0.0487, 0.6826, 0.7705], ["O", 0.6956, 0.3144, 0.7182], ["O", 0.9264, 0.993, 0.6439], ["O", 0.6307, 0.5589, 0.719], ["O", 0.4561, 0.3358, 0.7946], ["O", 0.3107, 0.7818, 0.5846], ["O", 0.4631, 0.012, 0.5061], ["O", 0.7059, 0.3555, 0.8028], ["O", 0.1249, 0.6246, 0.4824], ["O", 0.2491, 0.7301, 0.9357], ["O", 0.406, 0.9497, 0.6388], ["Hf", 0.0755, 0.0081, 0.8603], ["O", 0.7546, 0.7522, 0.9011], ["O", 0.309, 0.5556, 0.5711], ["O", 0.3149, 0.3153, 0.5964], ["O", 0.0811, 0.8311, 0.5761], ["O", 0.9261, 0.0999, 0.8825], ["O", 0.5705, 0.6458, 0.6032], ["O", 0.1457, 0.9821, 0.7994], ["O", 0.7909, 0.2926, 0.5031], ["O", 0.2081, 0.2209, 0.7661], ["O", 0.2008, 0.6354, 0.8436], ["O", 0.3235, 0.9767, 0.9594], ["Hf", 0.8327, 0.9233, 0.9004], ["O", 0.4343, 0.8046, 0.8485], ["Hf", 0.2237, 0.9162, 0.6237], ["O", 0.3051, 0.0433, 0.5724], ["Hf", 0.8486, 0.5889, 0.9013], ["O", 0.8149, 0.4823, 0.9521], ["O", 0.0645, 0.2935, 0.5877], ["O", 0.1758, 0.1694, 0.8697], ["O", 0.6953, 0.2759, 0.8874], ["O", 0.9871, 0.4479, 0.5089], ["Hf", 0.5802, 0.6837, 0.8649], ["Hf", 0.0969, 0.3422, 0.8964], ["Hf", 0.3112, 0.8825, 0.7995], ["O", 0.7552, 0.7165, 0.5182], ["O", 0.8688, 0.8709, 0.9776], ["O", 0.0088, 0.1887, 0.7169], ["O", 0.4656, 0.2459, 0.8749], ["O", 0.101, 0.0667, 0.5932], ["O", 0.64, 0.1274, 0.4688], ["O", 0.885, 0.1421, 0.5664], ["Hf", 0.2307, 0.4496, 0.6272], ["O", 0.3446, 0.5385, 0.6678], ["O", 0.018, 0.8824, 0.906], ["Hf", 0.1124, 0.7177, 0.8971], ["O", 0.2062, 0.4318, 0.9391], ["Hf", 0.9095, 0.3304, 0.5517], ["Hf", 0.116, 0.0424, 0.736], ["Hf", 0.3378, 0.5591, 0.8103], ["O", 0.2143, 0.7893, 0.672], ["O", 0.9843, 0.68, 0.9485], ["O", 0.5214, 0.6186, 0.7995]]}, "structure_after_r2scan": {"lattice_angstrom": [[10.99, 0.0, 0.0], [0.0, 10.99, 0.0], [0.0, 0.0, 30.095]], "sites_fractional": [["Si", 0.985, 0.9821, 0.4515], ["Si", 0.2815, 0.2831, 0.4543], ["Si", 0.025, 0.5199, 0.4623], ["Si", 0.237, 0.7177, 0.4552], ["Si", 0.5251, 0.0409, 0.4595], ["Si", 0.7373, 0.2381, 0.4578], ["Si", 0.4768, 0.495, 0.4575], ["Si", 0.7847, 0.7728, 0.4677], ["Ge", 0.1257, 0.3794, 0.413], ["Si", 0.3854, 0.1363, 0.4114], ["Ge", 0.1309, 0.8695, 0.412], ["Si", 0.3753, 0.6228, 0.4079], ["Ge", 0.6255, 0.3817, 0.4151], ["Si", 0.8764, 0.1298, 0.4114], ["Ge", 0.6253, 0.8727, 0.4213], ["Si", 0.881, 0.6306, 0.418], ["Si", 0.0009, 0.2517, 0.3659], ["Ge", 0.2567, 0.005, 0.3665], ["Si", 0.0002, 0.7471, 0.3661], ["Ge", 0.249, 0.4998, 0.3629], ["Si", 0.505, 0.2571, 0.3648], ["Ge", 0.7481, 0.998, 0.3672], ["Si", 0.5037, 0.7545, 0.3674], ["Ge", 0.7555, 0.5059, 0.3679], ["Si", 0.1236, 0.1264, 0.3195], ["Si", 0.3764, 0.3736, 0.3195], ["Si", 0.1236, 0.6264, 0.3195], ["Si", 0.3764, 0.8736, 0.3195], ["Si", 0.6236, 0.1264, 0.3195], ["Si", 0.8764, 0.3736, 0.3195], ["Si", 0.6236, 0.6264, 0.3195], ["Si", 0.8764, 0.8736, 0.3195], ["Si", 0.9986, 0.0014, 0.2749], ["Si", 0.2514, 0.2486, 0.2749], ["Si", 0.9986, 0.5014, 0.2749], ["Si", 0.2514, 0.7486, 0.2749], ["Si", 0.4986, 0.0014, 0.2749], ["Si", 0.7514, 0.2486, 0.2749], ["Si", 0.4986, 0.5014, 0.2749], ["Si", 0.7514, 0.7486, 0.2749], ["Ge", 0.1236, 0.3736, 0.2292], ["Si", 0.3764, 0.1264, 0.2292], ["Ge", 0.1236, 0.8736, 0.2292], ["Si", 0.3764, 0.6264, 0.2292], ["Ge", 0.6236, 0.3736, 0.2292], ["Si", 0.8764, 0.1264, 0.2292], ["Ge", 0.6236, 0.8736, 0.2292], ["Si", 0.8764, 0.6264, 0.2292], ["Si", 0.9986, 0.2486, 0.1826], ["Ge", 0.2514, 0.0014, 0.1826], ["Si", 0.9986, 0.7486, 0.1826], ["Ge", 0.2514, 0.5014, 0.1826], ["Si", 0.4986, 0.2486, 0.1826], ["Ge", 0.7514, 0.0014, 0.1826], ["Si", 0.4986, 0.7486, 0.1826], ["Ge", 0.7514, 0.5014, 0.1826], ["Si", 0.1236, 0.1264, 0.1369], ["Si", 0.3764, 0.3736, 0.1369], ["Si", 0.1236, 0.6264, 0.1369], ["Si", 0.3764, 0.8736, 0.1369], ["Si", 0.6236, 0.1264, 0.1369], ["Si", 0.8764, 0.3736, 0.1369], ["Si", 0.6236, 0.6264, 0.1369], ["Si", 0.8764, 0.8736, 0.1369], ["Si", 0.9989, 0.9993, 0.0897], ["Si", 0.2427, 0.2569, 0.0949], ["Si", 0.9991, 0.5016, 0.0908], ["Si", 0.2491, 0.7455, 0.0875], ["Si", 0.4979, 0.9992, 0.0925], ["Si", 0.7535, 0.2482, 0.0913], ["Si", 0.4945, 0.5071, 0.09], ["Si", 0.7451, 0.7527, 0.0924], ["Ge", 0.116, 0.3684, 0.0438], ["Si", 0.37, 0.1329, 0.0545], ["Ge", 0.1137, 0.8628, 0.0404], ["Si", 0.3694, 0.6229, 0.0366], ["Ge", 0.6216, 0.372, 0.0483], ["Si", 0.8826, 0.1334, 0.0425], ["Ge", 0.6057, 0.8617, 0.0433], ["Si", 0.873, 0.6315, 0.0479], ["Si", 0.0297, 0.2252, 0.9922], ["Ge", 0.2382, 0.0208, 0.0082], ["Si", 0.9589, 0.761, 0.9939], ["Ge", 0.2561, 0.4665, 0.9915], ["Si", 0.4706, 0.2679, 0.0083], ["Ge", 0.7543, 0.9867, 0.0076], ["Si", 0.5209, 0.7125, 0.9893], ["Ge", 0.7408, 0.5121, 0.0036], ["O", 0.8543, 0.4826, 0.6877], ["O", 0.0896, 0.5749, 0.5986], ["O", 0.1521, 0.0549, 0.6725], ["O", 0.9482, 0.7099, 0.8494], ["O", 0.148, 0.3196, 0.6665], ["O", 0.8476, 0.4488, 0.6005], ["Hf", 0.8624, 0.8608, 0.6779], ["O", 0.5988, 0.1156, 0.5891], ["O", 0.5108, 0.7637, 0.6968], ["O", 0.5455, 0.1922, 0.9721], ["Hf", 0.9543, 0.5852, 0.6446], ["O", 0.2747, 0.9663, 0.7393], ["O", 0.81, 0.928, 0.5637], ["O", 0.5089, 0.5745, 0.5019], ["O", 0.6641, 0.8071, 0.8189], ["O", 0.39, 0.0584, 0.8141], ["O", 0.3037, 0.7449, 0.5031], ["O", 0.2158, 0.8959, 0.8682], ["O", 0.9983, 0.7345, 0.6816], ["Hf", 0.581, 0.2252, 0.7536], ["O", 0.9615, 0.4352, 0.7673], ["O", 0.6251, 0.612, 0.9827], ["O", 0.2198, 0.2354, 0.4997], ["O", 0.7617, 0.827, 0.7341], ["Hf", 0.5821, 0.1382, 0.9129], ["O", 0.4955, 0.7536, 0.937], ["O", 0.7056, 0.0194, 0.9519], ["Hf", 0.3591, 0.8705, 0.915], ["O", 0.9821, 0.4839, 0.8699], ["Hf", 0.7424, 0.3735, 0.6528], ["O", 0.5824, 0.4333, 0.6414], ["Hf", 0.4283, 0.9375, 0.7042], ["O", 0.829, 0.7108, 0.628], ["O", 0.1282, 0.1184, 0.9823], ["Hf", 0.3157, 0.2309, 0.8271], ["O", 0.1876, 0.5157, 0.7675], ["O", 0.1076, 0.533, 0.6855], ["O", 0.812, 0.6306, 0.7818], ["O", 0.4917, 0.8852, 0.7684], ["O", 0.9771, 0.2273, 0.8399], ["Hf", 0.4466, 0.6804, 0.5509], ["O", 0.6947, 0.0191, 0.8704], ["O", 0.8944, 0.9739, 0.8255], ["O", 0.7048, 0.9076, 0.6387], ["O", 0.2879, 0.7267, 0.7718], ["O", 0.8889, 0.8828, 0.4752], ["Hf", 0.4738, 0.9997, 0.5722], ["O", 0.8293, 0.2178, 0.641], ["Hf", 0.8869, 0.8235, 0.7862], ["Hf", 0.0248, 0.1783, 0.6468], ["Hf", 0.6053, 0.7312, 0.7554], ["O", 0.0515, 0.0356, 0.496], ["O", 0.5092, 0.099, 0.716], ["Hf", 0.2149, 0.2104, 0.5632], ["O", 0.6899, 0.5337, 0.868], ["O", 0.2413, 0.3999, 0.8418], ["Hf", 0.5576, 0.9671, 0.8271], ["O", 0.9669, 0.9358, 0.7347], ["Hf", 0.7615, 0.0666, 0.608], ["O", 0.4531, 0.5299, 0.8666], ["Hf", 0.521, 0.5917, 0.6639], ["Hf", 0.5732, 0.3871, 0.8489], ["Hf", 0.1761, 0.6931, 0.5551], ["Hf", 0.7784, 0.4728, 0.7527], ["O", 0.6588, 0.1099, 0.7955], ["O", 0.3792, 0.3609, 0.9838], ["O", 0.4801, 0.0032, 0.8907], ["Hf", 0.0276, 0.5723, 0.8095], ["O", 0.0094, 0.2888, 0.9445], ["Hf", 0.8095, 0.1607, 0.8428], ["O", 0.3782, 0.3884, 0.4705], ["Hf", 0.7132, 0.778, 0.5812], ["Hf", 0.1077, 0.3612, 0.7316], ["Hf", 0.1635, 0.6896, 0.7178], ["O", 0.5501, 0.8393, 0.5559], ["Hf", 0.9802, 0.9873, 0.5526], ["O", 0.039, 0.7219, 0.7689], ["O", 0.697, 0.3153, 0.7153], ["O", 0.922, 0.0067, 0.6447], ["O", 0.6351, 0.5703, 0.7191], ["O", 0.4606, 0.3245, 0.7923], ["O", 0.3091, 0.7961, 0.5833], ["O", 0.4581, 0.02, 0.5062], ["O", 0.6981, 0.3609, 0.7985], ["O", 0.1247, 0.6307, 0.4811], ["O", 0.2378, 0.7484, 0.9374], ["O", 0.4042, 0.9616, 0.6388], ["Hf", 0.0565, 0.0531, 0.863], ["O", 0.7399, 0.7507, 0.9003], ["O", 0.3093, 0.5701, 0.5726], ["O", 0.3088, 0.3276, 0.5958], ["O", 0.0799, 0.8395, 0.5764], ["O", 0.8942, 0.0947, 0.8982], ["O", 0.5678, 0.6554, 0.6028], ["O", 0.1325, 0.0018, 0.803], ["O", 0.7885, 0.3039, 0.5019], ["O", 0.2037, 0.2332, 0.766], ["O", 0.1811, 0.6389, 0.8468], ["O", 0.3332, 0.9832, 0.9634], ["Hf", 0.8212, 0.9249, 0.9094], ["O", 0.4321, 0.8094, 0.85], ["Hf", 0.222, 0.9302, 0.6227], ["O", 0.3035, 0.056, 0.5738], ["Hf", 0.8428, 0.5913, 0.8996], ["O", 0.814, 0.4906, 0.9518], ["O", 0.0594, 0.2981, 0.5867], ["O", 0.1894, 0.1833, 0.8756], ["O", 0.6937, 0.2636, 0.8808], ["O", 0.9888, 0.4552, 0.5089], ["Hf", 0.575, 0.6835, 0.8647], ["Hf", 0.1068, 0.3562, 0.893], ["Hf", 0.2955, 0.8958, 0.8026], ["O", 0.7561, 0.7228, 0.5179], ["O", 0.8618, 0.8721, 0.9794], ["O", 0.003, 0.2052, 0.7164], ["O", 0.4621, 0.2521, 0.8744], ["O", 0.098, 0.0743, 0.5933], ["O", 0.6408, 0.1305, 0.4707], ["O", 0.8828, 0.1472, 0.5616], ["Hf", 0.2314, 0.463, 0.6275], ["O", 0.3499, 0.5412, 0.6686], ["O", 0.0086, 0.9073, 0.9045], ["Hf", 0.1063, 0.7526, 0.8954], ["O", 0.1957, 0.4584, 0.9367], ["Hf", 0.9063, 0.3402, 0.5511], ["Hf", 0.1082, 0.0607, 0.7387], ["Hf", 0.3234, 0.567, 0.815], ["O", 0.2332, 0.8077, 0.6748], ["O", 0.9799, 0.6916, 0.9452], ["O", 0.5132, 0.6228, 0.7982]]}, "definitions": "The barrier for holes is the channel's valence edge less the insulator's, and that for electrons is the insulator's conduction edge less the channel's. By our own rule, the glass's valence edge passes over one filled level for every 20 anions, which in oxides usually puts it 0.2 to 0.7 eV under the highest, and with nitrogen can put it further. Its conduction edge passes over up to as many empty levels that are spread over fewer than ten atoms.", "run_times": ["r²SCAN and HSE06 on the channel's crystal in our DFT code (8 atoms): 120 s on 16 vCPUs (Intel Xeon).", "melt, quench and vibrations of the glass with PET-MAD, 6 runs (99 atoms): 858 to 1,550 s each on 4 vCPUs (AMD EPYC, Intel Xeon).", "r²SCAN relaxation of the glass in our DFT code, 6 runs (99 atoms): 121 to 575 s each on 16 vCPUs (AMD EPYC, Intel Xeon).", "levels of the glass in our DFT code, once with HSE06 and twice with dielectric-dependent PBE0, 6 runs (99 atoms): 457 to 883 s each on 16 vCPUs (AMD EPYC, Intel Xeon).", "melt and quench of the insulator on the channel with PET-MAD, 10 runs (218 atoms): 655 to 1,223 s each on 16 vCPUs (AMD EPYC, Intel Xeon).", "r²SCAN relaxation of the stack in our DFT code, 10 runs (218 atoms): 172 to 884 s each on 16 vCPUs (AMD EPYC, Intel Xeon)."]}